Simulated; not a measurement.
{"formula": "Y4Co4Al", "space_group": "C2/m", "property": "magnetic ground state among collinear orders", "method": {"name": "r²SCAN", "program": "dft", "known_error": "On metals of V to Ni other than oxides and halides in our tests, it told rightly whether a magnet has a net moment or is an antiferromagnet in 82 of 96, made strong magnets' net moments 14% too large on average, and gave moments to 13 of 22 that have no magnetic order. Its competing phases and elements may have used any of our builds. Put on one zero, their energies agreed within 0.13 meV per atom in nine of ten, but about one magnetic run in fifty ended in another state."}, "notes": ["The moments are spins alone, and a site's is that within a sphere whose radius is about 0.4 of its atom's shortest bond.", "A label such as Y1 counts that element's sites, in the structure's order.", "r²SCAN puts the magnetic metals Cr, Fe and Co too low in energy beside many of their compounds, so one that has been made can seem unstable, most of all where that element is among its competing phases.", "Plain r²SCAN's moments in the antiferromagnetic metals that we tested were about right where the measured ones are large, but 1 to 2 μB too high where those are about 2 μB or less. Plain r²SCAN also gives moments, small or large, to many metals that have no magnetic order."], "caution": "Some of these results are doubtful; see the notes after them.", "structure": {"cell": {"a": 10.289, "b": 4.172, "c": 8.784, "beta": 109.4}, "sites": [["Y", "4i", 0.1108, 0, 0.3826], ["Y", "4i", 0.2405, 0, 0.8389], ["Co", "4i", 0.4198, 0, 0.3772], ["Co", "4i", 0.4668, 0, 0.1444], ["Al", "2a", 0, 0, 0]], "relaxed_in": "r²SCAN", "starting_structure": "a guess, made by putting other elements into another crystal's structure, and relaxing or resizing it with learned potentials"}, "values": {"magnetic_order": "antiferromagnetic", "kind_of_order_is_decided_in_this_method": false, "net_moment_μB_per_formula_unit": 0.0, "site_moments_μB": {"Y1": [0.04, -0.04], "Co1": [1.38, -1.38], "Co2": [1.32, -1.32]}, "list_of_orders": [{"order": "parallel spins", "energy_meV_per_magnetic_atom": 0}, {"order": "spins opposed in none of the Co1–Co1 pairs at 2.26 Å, none of the Co2–Co2 pairs at 2.55 Å, none of the Co1–Co1 pairs at 4.22 Å and all of the Co2–Co2 pairs at 4.84 Å", "energy_meV_per_magnetic_atom": 4.0}, {"order": "spins opposed in none of the Co1–Co1 pairs at 2.26 Å, none of the Co2–Co2 pairs at 2.55 Å, all of the Co1–Co1 pairs at 4.22 Å and half of the Co2–Co2 pairs at 4.84 Å", "energy_meV_per_magnetic_atom": 5.0}, {"order": "the ground state's order (spins opposed in none of the Co1–Co1 pairs at 2.26 Å, all of the Co2–Co2 pairs at 2.55 Å, all of the Co1–Co1 pairs at 4.22 Å and half of the Co2–Co2 pairs at 4.84 Å)", "energy_meV_per_magnetic_atom": 17.3}, {"order": "spins opposed in all of the Co1–Co1 pairs at 2.26 Å, none of the Co2–Co2 pairs at 2.55 Å, none of the Co1–Co1 pairs at 4.22 Å and none of the Co2–Co2 pairs at 4.84 Å", "energy_meV_per_magnetic_atom": 47}]}, "ground_state": {"method": "r²SCAN", "program": "dft", "energy_above_hull_meV_per_atom": 14}, "notes_on_the_results": {"notes": ["By their coarse meshes of k-points, the list's energies can be several meV off.", "The magnetic order is undecided, since the lowest states are too close to rank with confidence. One of them has a net moment of 3.2 μB per formula unit, and the values are for another. Spins are parallel out to 2.25 Å, and opposed in all of the Co2–Co2 pairs at 2.84 Å and in none of the Co1–Co2 pairs at 3.97 Å. The spins form (1 1 −1) layers 1.3 Å apart, three up and three down.", "This is the lowest state found from 24 collinear starts. The list's distances and energies, per Co, are from rougher runs with fewer k-points, on the structure relaxed from parallel spins. With the two compared states relaxed and with the full k-points, this state lies 2.4 meV per Co below parallel spins. The list leaves out further states, from +32 up.", "In its magnetic order, a distortion strains the crystal by up to 0.6% and shifts atoms by up to 0.02 Å, which is averaged out in the structure that is given."]}}